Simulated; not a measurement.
{"material": "amorphous SiO₂/largely crystalline HfO₂ with an oxide layer of 75% V and 25% Mg", "family": "dipole layers between amorphous silica and largely crystalline hafnia", "design": {"dopant": "Mg", "codopant": "V", "share": 75}, "added_cations_1e14_per_cm2": {"Mg": 1.81, "V": 5.44}, "method": "Learned potentials made this structure. NEP89 quenched the two films, and PET-MAD relaxed them, and then, with every mass set to 25 u, melted the middle of the stack at 5000 K, held it at 3200 K for 4.5 ps, cooled it to 1400 K in 9 ps and then to 100 K, and relaxed it. r²SCAN at 500 eV (PAW, Γ point, dipole correction) then relaxed it for up to 12 steps, towards 0.12 eV/Å. Atoms tagged 0 stayed where the potentials put them, and those tagged 2 moved as one body. The undoped stacks' and crystalline oxides' values were calculated beforehand in the DFT code, with the same PAW files. A threshold shift is the vacuum step of a blank, which is the same stack with a layer of HfO₂, less this stack's.", "check_against_measurements": "This method missed its check: for six elements, differences between mean shifts were 0.32 V off, where 0.25 was allowed and predicting no change gives 0.44. That supports a large change's direction, and not its size. The other quantities are unchecked. No measured shift was compared for V.", "limits": "There is no silicon channel, gate metal or fixed charge, and the layer was put at the interface by hand. The potentials have no explicit long-range electrostatics. PET-MAD's energies favour large dipoles more than r²SCAN's do, so it probably exaggerates differences between layers. The slab's free faces can set its gap. The melt's height is fixed by an assumed volume for each oxide, which the added thickness mostly repeats.", "note": "This is one small glass. Its step scatters from glass to glass by 0.6 to 1.2 V, depending on the layer, so only the mean of many is a prediction. A state's shares are as the DFT code divides it among the atoms, and another division would give other shares.", "zero_of_the_shifts": "The blank only adds HfO₂ to HfO₂, which should shift nothing, yet its vacuum step lies 0.26 ± 0.05 V from that of the stack with no layer, for an unknown cause. So the zero of these shifts is unsure by about that much, and those from the blank were mostly more negative than the measured ones. This layer's mean shift is negative from the blank and positive from the stack with no layer, so the calculation doesn't show which way it moves a threshold.", "threshold_shift_of_all_cells_V": {"mean": -0.154, "standard_error": 0.07, "cells": 122, "mean_from_the_stack_with_no_layer": 0.121}, "r2SCAN": {"vacuum_step_hafnia_less_silica_eV": -0.787, "slab_gap_eV": 1.834, "highest_filled_state_shares": {"O": 0.94, "Si": 0.0, "Hf": 0.06, "V": 0.0, "Mg": 0.0}, "lowest_empty_state_shares": {"O": 0.27, "Si": 0.01, "Hf": 0.01, "V": 0.71, "Mg": 0.0}, "threshold_shift_V": -0.858, "largest_force_left_eV_per_angstrom": 0.095, "dopants": {"Mg": {"effective_coordination_number": 4.51, "oxygen_bond_angstrom": 2.04, "share_of_its_oxygens_on_Si": 0.25, "share_of_its_oxygens_on_Hf": 0.38}, "V": {"effective_coordination_number": 4.23, "oxygen_bond_angstrom": 1.748, "share_of_its_oxygens_on_Si": 0.15, "share_of_its_oxygens_on_Hf": 0.69}}, "Si_O_Si_bridges": 45, "oxygens_on_one_Si": 6, "O_O_bonds": 0}, "structure_from_the_learned_potentials": {"cell_angstrom": [10.5, 10.5, 30.0], "elements": "O O O O O O Si Si Si O O O Si O Si Si Si Si O O O O O Si O O O Si O O Si O O O Si O O O Si O O Si O O O O O Si Si O Si O O O O O Si O O Si O Si O Si Si Si O O Si O O O O Hf Hf O Hf Hf O O Hf O O O Hf O O O O O O O Hf O Hf O O O O O Hf Hf O O O Hf Hf Hf O Hf O Hf O O O Hf O Hf O O O O O Hf O O O O O Hf O O Hf O Hf O O O Hf O O Hf Hf O O V Mg V V O O O O O O O O O O V V O O O O Mg V O O", "tags": "1100110000001101000110000111010110110110110000010000101110000101010101111222211212222121212221212122212221121111211212122121111222121111111122121111111111111111111111111", "positions_angstrom": [[1.502, 2.072, 11.82], [10.344, 5.843, 12.572], [2.245, 6.961, 6.24], [9.739, 0.756, 5.453], [9.917, 1.466, 10.189], [8.604, 10.222, 11.716], [4.377, 3.445, 7.021], [8.325, 4.834, 6.802], [2.793, 5.748, 7.168], [3.972, 4.904, 6.389], [1.731, 2.239, 9.092], [9.006, 8.667, 5.781], [5.586, 8.715, 14.108], [6.662, 9.807, 13.371], [6.05, 4.673, 9.03], [6.338, 10.339, 9.336], [5.438, 9.182, 6.858], [8.047, 7.608, 6.578], [8.058, 1.578, 7.224], [1.957, 6.865, 20.452], [3.621, 7.885, 10.764], [2.16, 9.079, 7.991], [0.265, 2.458, 7.03], [9.608, 6.411, 8.813], [4.755, 3.789, 8.582], [6.699, 3.838, 10.276], [2.248, 6.76, 13.068], [9.294, 10.457, 10.253], [3.973, 8.956, 6.182], [8.5, 4.072, 12.074], [6.451, 1.424, 7.102], [7.082, 1.796, 12.11], [3.44, 2.671, 13.475], [10.213, 9.863, 7.66], [9.702, 4.934, 11.407], [0.217, 3.938, 10.613], [1.187, 9.284, 5.583], [5.637, 6.162, 9.524], [1.765, 2.571, 13.361], [9.506, 5.06, 7.914], [9.221, 6.036, 10.323], [1.084, 5.737, 13.601], [5.422, 9.258, 8.501], [1.712, 4.614, 7.64], [3.032, 2.526, 6.908], [6.487, 8.022, 6.451], [5.645, 2.652, 6.39], [4.098, 6.547, 9.914], [9.346, 2.083, 6.364], [3.34, 6.514, 8.481], [2.411, 8.58, 6.455], [6.914, 4.845, 7.649], [5.99, 10.272, 10.908], [8.411, 7.38, 8.187], [0.092, 9.471, 10.05], [7.987, 10.206, 9.27], [0.739, 2.399, 10.422], [0.404, 7.352, 8.584], [8.251, 6.157, 5.865], [1.647, 2.975, 7.662], [6.047, 0.08, 6.298], [3.598, 7.028, 12.209], [5.942, 1.275, 8.635], [7.06, 3.389, 11.794], [10.173, 9.781, 6.04], [7.072, 0.167, 12.061], [8.738, 3.546, 5.88], [3.859, 5.632, 11.315], [0.667, 8.96, 8.604], [5.98, 3.933, 12.911], [10.084, 0.501, 16.923], [4.774, 7.708, 13.095], [1.071, 1.614, 14.422], [2.132, 4.43, 23.014], [9.129, 4.423, 23.02], [0.38, 0.288, 22.723], [0.386, 7.013, 24.116], [3.959, 8.148, 20.323], [2.213, 4.103, 20.767], [7.383, 5.538, 22.736], [9.364, 0.208, 18.99], [7.383, 0.289, 22.729], [5.635, 5.869, 24.547], [0.365, 3.01, 22.532], [3.882, 1.76, 24.115], [9.044, 7.732, 16.343], [2.13, 0.62, 24.532], [3.293, 1.459, 18.955], [5.629, 3.058, 24.5], [4.537, 9.61, 14.911], [2.14, 8.313, 24.479], [3.899, 8.262, 22.527], [0.377, 1.761, 24.114], [1.424, 4.15, 13.594], [3.89, 7.015, 24.115], [5.634, 1.604, 20.566], [9.136, 8.31, 24.492], [7.479, 10.361, 16.209], [2.136, 5.873, 24.538], [2.124, 3.06, 24.482], [5.636, 9.675, 23.011], [7.351, 8.121, 20.33], [9.132, 0.615, 24.54], [3.885, 0.289, 22.721], [5.64, 8.311, 24.49], [7.332, 2.558, 20.371], [3.982, 2.368, 17.218], [5.635, 4.424, 23.023], [0.566, 6.702, 18.122], [3.989, 2.641, 20.52], [9.194, 1.623, 20.473], [3.624, 9.722, 16.672], [5.627, 0.615, 24.538], [5.689, 6.86, 20.63], [3.479, 7.487, 16.285], [7.38, 1.761, 24.122], [2.196, 9.417, 20.941], [9.131, 9.674, 23.013], [5.576, 4.156, 20.904], [9.138, 5.868, 24.544], [3.89, 3.01, 22.534], [0.361, 4.246, 18.991], [3.887, 5.537, 22.73], [0.359, 8.079, 20.438], [5.638, 9.299, 20.788], [2.121, 1.44, 20.997], [3.89, 6.517, 18.967], [9.123, 3.058, 24.498], [7.378, 3.008, 22.537], [2.134, 9.679, 23.007], [7.523, 1.197, 18.633], [0.382, 5.536, 22.73], [2.154, 5.379, 19.084], [9.124, 9.427, 20.851], [0.402, 2.832, 20.458], [9.143, 4.123, 20.876], [3.249, 9.463, 18.776], [0.583, 9.502, 19.071], [5.648, 5.398, 19.238], [2.759, 1.146, 16.432], [0.38, 8.26, 22.53], [7.388, 7.015, 24.122], [8.997, 5.247, 19.13], [7.389, 8.259, 22.532], [5.086, 3.093, 15.546], [6.673, 10.349, 17.616], [8.311, 9.074, 14.944], [2.053, 0.294, 19.601], [0.557, 0.182, 15.56], [7.87, 9.238, 18.65], [0.643, 6.209, 15.096], [5.615, 8.904, 17.525], [9.229, 6.871, 20.346], [10.008, 9.903, 14.533], [0.723, 1.378, 19.017], [5.187, 0.844, 17.279], [1.671, 9.443, 16.001], [6.668, 7.893, 14.98], [7.319, 6.601, 18.725], [10.204, 6.534, 16.583], [3.92, 5.913, 16.268], [7.332, 4.045, 18.983], [4.125, 3.827, 18.802], [4.058, 5.26, 14.531], [5.472, 5.736, 16.984], [6.84, 7.356, 16.898], [4.675, 3.722, 14.06], [9.235, 5.231, 16.99], [2.74, 4.902, 17.002]]}, "structure_after_r2SCAN": {"cell_angstrom": [10.5, 10.5, 30.0], "elements": "O O O O O O Si Si Si O O O Si O Si Si Si Si O O O O O Si O O O Si O O Si O O O Si O O O Si O O Si O O O O O Si Si O Si O O O O O Si O O Si O Si O Si Si Si O O Si O O O O Hf Hf O Hf Hf O O Hf O O O Hf O O O O O O O Hf O Hf O O O O O Hf Hf O O O Hf Hf Hf O Hf O Hf O O O Hf O Hf O O O O O Hf O O O O O Hf O O Hf O Hf O O O Hf O O Hf Hf O O V Mg V V O O O O O O O O O O V V O O O O Mg V O O", "tags": "1100110000001101000110000111010110110110110000010000101110000101010101111222211212222121212221212122212221121111211212122121111222121111111122121111111111111111111111111", "positions_angstrom": [[1.511, 2.074, 11.772], [10.426, 5.875, 12.518], [2.245, 6.961, 6.24], [9.739, 0.756, 5.453], [9.914, 1.51, 10.124], [8.658, 10.276, 11.668], [4.377, 3.445, 7.021], [8.325, 4.834, 6.802], [2.793, 5.748, 7.168], [3.972, 4.904, 6.389], [1.731, 2.239, 9.092], [9.006, 8.667, 5.781], [5.742, 8.681, 14.0], [6.793, 9.801, 13.302], [6.05, 4.673, 9.03], [6.35, 10.339, 9.325], [5.438, 9.182, 6.858], [8.047, 7.608, 6.578], [8.058, 1.578, 7.224], [2.176, 6.803, 20.275], [3.71, 7.919, 10.719], [2.16, 9.079, 7.991], [0.265, 2.458, 7.03], [9.608, 6.411, 8.813], [4.755, 3.789, 8.582], [6.766, 3.838, 10.226], [2.335, 6.821, 12.983], [9.317, 10.493, 10.2], [3.973, 8.956, 6.182], [8.586, 4.056, 12.041], [6.451, 1.424, 7.102], [7.111, 1.827, 12.075], [3.531, 2.668, 13.36], [10.213, 9.863, 7.66], [9.757, 4.955, 11.38], [0.264, 3.977, 10.56], [1.187, 9.284, 5.583], [5.668, 6.177, 9.487], [1.858, 2.601, 13.279], [9.506, 5.06, 7.914], [9.218, 6.051, 10.32], [1.202, 5.768, 13.503], [5.422, 9.258, 8.501], [1.712, 4.614, 7.64], [3.032, 2.526, 6.908], [6.487, 8.022, 6.451], [5.645, 2.652, 6.39], [4.138, 6.569, 9.881], [9.346, 2.083, 6.364], [3.34, 6.514, 8.481], [2.411, 8.58, 6.455], [6.914, 4.845, 7.649], [6.023, 10.287, 10.896], [8.411, 7.38, 8.187], [0.119, 9.505, 10.038], [8.0, 10.214, 9.235], [0.741, 2.424, 10.397], [0.404, 7.352, 8.584], [8.251, 6.157, 5.865], [1.647, 2.975, 7.662], [6.047, 0.08, 6.298], [3.699, 7.049, 12.151], [5.942, 1.275, 8.635], [7.137, 3.411, 11.744], [10.173, 9.781, 6.04], [7.129, 0.203, 12.015], [8.738, 3.546, 5.88], [3.899, 5.644, 11.26], [0.667, 8.96, 8.604], [6.058, 4.027, 12.805], [10.238, 0.456, 16.758], [4.926, 7.668, 13.001], [1.172, 1.662, 14.359], [2.369, 4.359, 22.804], [9.366, 4.352, 22.81], [0.617, 0.217, 22.512], [0.623, 6.942, 23.905], [4.2, 8.113, 20.117], [2.445, 4.03, 20.559], [7.62, 5.468, 22.525], [9.57, 0.18, 18.812], [7.62, 0.218, 22.519], [5.872, 5.798, 24.336], [0.602, 2.939, 22.321], [4.119, 1.689, 23.905], [9.221, 7.772, 16.204], [2.367, 0.549, 24.322], [3.472, 1.46, 18.757], [5.866, 2.987, 24.29], [4.684, 9.592, 14.762], [2.378, 8.242, 24.268], [4.136, 8.191, 22.317], [0.614, 1.69, 23.904], [1.538, 4.184, 13.484], [4.127, 6.944, 23.904], [5.856, 1.546, 20.352], [9.373, 8.239, 24.282], [7.644, 10.36, 16.018], [2.373, 5.802, 24.328], [2.361, 2.989, 24.271], [5.873, 9.604, 22.8], [7.579, 8.084, 20.126], [9.369, 0.544, 24.33], [4.122, 0.218, 22.51], [5.877, 8.24, 24.28], [7.543, 2.524, 20.168], [4.158, 2.37, 17.037], [5.872, 4.353, 22.813], [0.753, 6.741, 17.989], [4.222, 2.59, 20.316], [9.404, 1.585, 20.286], [3.794, 9.743, 16.512], [5.864, 0.544, 24.328], [5.913, 6.812, 20.426], [3.652, 7.503, 16.159], [7.616, 1.69, 23.912], [2.419, 9.347, 20.732], [9.368, 9.603, 22.803], [5.817, 4.093, 20.693], [9.376, 5.797, 24.334], [4.127, 2.94, 22.324], [0.582, 4.237, 18.797], [4.124, 5.466, 22.52], [0.586, 8.023, 20.226], [5.872, 9.252, 20.574], [2.33, 1.356, 20.82], [4.105, 6.494, 18.761], [9.36, 2.987, 24.288], [7.615, 2.937, 22.327], [2.371, 9.608, 22.797], [7.734, 1.174, 18.436], [0.619, 5.465, 22.519], [2.372, 5.338, 18.923], [9.357, 9.373, 20.632], [0.61, 2.795, 20.25], [9.366, 4.07, 20.668], [3.468, 9.461, 18.597], [0.822, 9.496, 18.889], [5.87, 5.36, 19.039], [2.953, 1.148, 16.239], [0.617, 8.19, 22.319], [7.625, 6.944, 23.912], [9.207, 5.217, 18.948], [7.626, 8.188, 22.322], [5.267, 3.106, 15.365], [6.856, 10.346, 17.435], [8.48, 9.067, 14.772], [2.255, 0.246, 19.422], [0.71, 0.164, 15.398], [8.074, 9.223, 18.45], [0.827, 6.241, 15.004], [5.809, 8.897, 17.366], [9.447, 6.823, 20.168], [10.185, 9.88, 14.347], [0.932, 1.366, 18.82], [5.387, 0.861, 17.087], [1.842, 9.444, 15.844], [6.843, 7.858, 14.838], [7.541, 6.578, 18.535], [10.386, 6.58, 16.462], [4.1, 5.931, 16.148], [7.554, 4.015, 18.773], [4.367, 3.81, 18.612], [4.149, 5.284, 14.401], [5.681, 5.744, 16.786], [7.055, 7.365, 16.743], [4.758, 3.75, 13.929], [9.441, 5.254, 16.827], [2.928, 4.879, 16.843]]}, "run_times": ["melt and quench of 2 cells with the learned potential PET-MAD, 64 runs (169 atoms): 4,422 to 5,879 s each on 4 vCPUs (AMD EPYC).", "r²SCAN relaxation, 128 runs (169 atoms): 109 to 1,428 s each on 16 vCPUs (AMD EPYC, Intel Xeon).", "HSE06 single point, 4 runs (169 atoms): 686 to 1,022 s each on 16 vCPUs (AMD EPYC)."]}